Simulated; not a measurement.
{"fragment": "HCOOH", "formula": "CH2O2", "covered_by": "hfac*, 3 in the cell, or 1.9 a nm²", "abbreviations": {"hfac": "hexafluoroacetylacetonate, C5HO2F6"}, "face": "Ir(111)", "about": "Part of a network of reactions for the thermal atomic layer deposition of Ir on itself. The slab was cut from the crystal at rev-vdW-DF2's lattice (a = 3.859 Å), and is 11.1 Å thick, with its lowest 67% of atoms held. In rev-vdW-DF2's tests of this slab with Cl, CO and an adatom, a finer k-mesh than the energies' moved an energy of adsorption by up to 0.02 eV (1.0%), a wider cell (where the site was the same) by 0.05 eV (2.3%), and more held layers by 0.06 eV (2.9%), where the percentages are of those energies' mean size.", "method": "Plane-wave PAW DFT in our DFT code. rev-vdW-DF2 made the structures and vibrations, from starts that learned potentials proposed, and r²SCAN+rVV10, optB88-vdW and RPBE are single points on those structures. optB88-vdW is close kin to rev-vdW-DF2, so their agreement shows little. RPBE has no dispersion, so it binds large fragments too weakly, to the slab and to each other. A star marks what is adsorbed. Energies are electronic, with no zero-point energy unless they say so. PET-MAD ran with D3 dispersion. The slab is Ir150, with its lowest 100 atoms held, in a cell of 1.61 nm² by 30 Å, with a dipole correction. Its k-mesh is 2×2 shifted for structures and 3×3 shifted for energies, which are extrapolated from a Gaussian smearing of 0.2 eV. Each energy had a search for lower electronic states. rev-vdW-DF2's also tested for a magnet, and the other methods have spin only where it found one. In a bond or a structure the slab's atoms are marked (s) and the layer's (l), and z is from the slab's highest atom under the layer alone. Atoms count as bonded within 1.22 times the sum of their covalent radii plus 0.1 Å, and hollows of different stacking aren't told apart. Wavenumbers are with the slab held still, so by the reduced mass the stretch of a bond to one of its atoms is too low, by up to about half where that atom is much the lighter. The layer is held still too, so the stretch of a heavy atom's bond to one of its light atoms can be several times too low. The layer's copies are spectators, and whatever the equation names is added to them. Every structure has that same count, which stay whole on the slab but are arranged anew, and its energy is taken against the layer alone, as its own search arranged it, which needn't be the lowest way. What is added can squeeze the spectators into the rest of a small cell, which can cost more than on a wide face at this coverage. Only a metal atom that is added, bare or in a complex, may bond to spectators, and not if one of its ligands is their like. Any other bond to one counts as another species, and so as another step. Whether such a layer would form, or last at a process's temperature, isn't tested here.", "the_layer_alone_in_rev-vdW-DF2": {"copies_by_their_bonds": {"C to 1 Ir (×2); O to 1 Ir (×2)": 3}}, "known_errors": ["Against 9 binding energies of H, O and small molecules on Ru, Rh and Ir, derived from measurements, the mean absolute error was 0.33 eV (29% of the mean size) in rev-vdW-DF2, 0.49 (43%) in r²SCAN+rVV10, 0.33 (29%) in optB88-vdW and 0.29 (25%) in RPBE. In rev-vdW-DF2, all of them were too strong. RPBE's error is mostly that of NH₃ and two alkanes, which it binds too weakly or not at all. In rev-vdW-DF2, 7 differences between them of over 0.2 eV (0.61 on average) were 25% off, and 100% had the right sign. So rev-vdW-DF2 missed our pass mark (0.2 eV and 25%, with differences under 50% off and 85% right in sign). Trends between faces are barely tested. No measured case had a halogen, a precursor or a large ligand, or was on Mo or a compound.", "That check is of clean faces. Among spectators only two values were checked, water's binding among O on Ru and CO's barrier to burning among O on Rh (with 0.44 of a layer, against the measured 0.5), and the mean absolute error was 0.18 eV (20% of the mean size) in rev-vdW-DF2, 0.33 (37%) in r²SCAN+rVV10, 0.18 (21%) in optB88-vdW and 0.27 (30%) in RPBE. These are too few for a pass.", "A lower arrangement may exist. A fragment that is no step's reactant has seldom had such a start.", "Of 161 random states and tops on covered faces, a search twice as long from another seed found one lower by over 0.1 eV for 29 (18%), by 1.12 eV at most, and only a higher one for 25. It found one for 1 of the 2 that had none.", "In 14 random cases with no spin in the narrower cells, VASP's r²SCAN+rVV10 gave the saddles' heights over their two ends within 0.008 eV of this program's on average (1.0% of their mean size), and 0.04 eV at worst."], "search": "The learned potential PET-MAD relaxed 73 starts, and then 32 changes to the lowest. Some were set aside, as it broke up (4 starts); it bonded to a spectator (1 start). Another learned potential relaxed the lowest again. DFT relaxed 5 of the proposed structures. The given state is from one that was taken from the path of a step.", "reaction": "HCOOH(g) → HCOOH*", "its_energy_eV": {"covered": {"rev-vdW-DF2": -0.75, "r²SCAN+rVV10": -1.01, "optB88-vdW": -0.85, "RPBE": 0.12, "range": "1.13 eV, 166% of their mean size (0.26 eV without RPBE)", "signs": "differ, but only by RPBE's"}, "clean": {"rev-vdW-DF2": -0.74, "r²SCAN+rVV10": -0.96, "optB88-vdW": -0.75, "RPBE": -0.06}}, "rise_from_the_clean_face_eV": {"rev-vdW-DF2": -0.01, "r²SCAN+rVV10": -0.05, "optB88-vdW": -0.09, "RPBE": 0.18, "range": "0.27 eV, of values near zero (0.08 eV without RPBE)", "signs": "differ, but only by RPBE's"}, "in_rev-vdW-DF2": {"bonded": "O to 1 Ir", "bonded_on_the_clean_face": "O to 1 Ir", "bonds_to_the_slab_Å": {"O1–Ir(s)": [2.16]}, "own_bonds_Å": {"O1–C2": 1.24, "C2–H3": 1.1, "C2–O4": 1.3, "O4–H5": 1.02}, "bader_charge_e": 0.06, "bader_charges_e": {"O1": -1.09, "C2": 1.57, "H3": 0.12, "O4": -1.09, "H5": 0.54}, "work_function_eV": {"the_layer_alone": 6.14, "with_it": 5.7}, "wavenumbers_cm-1": "57 85 88 158 270 273 662 680 978 1160 1317 1352 1584 2891 3025", "to_the_nearest_spectators_Å": ["O4–F(l) 2.90", "O4–F(l) 3.23", "O4–F(l) 3.95"], "structure_Å": "O1 0.00 0.00 2.12; C2 -0.72 0.41 3.05; H3 -0.39 0.24 4.09; O4 -1.86 1.03 2.96; H5 -2.12 1.16 1.99; Ir(s) -0.29 0.14 -0.02; F(l) -4.53 1.48 3.97; F(l) -1.40 4.23 2.96; F(l) -3.80 -2.37 3.51"}, "notes": ["Some of the clean face's values are from a cell of another width."], "run_times": ["a search for a fragment's layers with the learned potential PET-MAD (234 atoms): 5,997 s on 16 vCPUs (AMD EPYC).", "anneals by molecular dynamics, and relaxations with a learned potential, and not DFT (192 atoms): 169 s on one shared H100.", "relaxations with a learned potential, and not DFT, 2 runs (192 to 197 atoms): 3 s each on one shared H100.", "rev-vdW-DF2 relaxation of a slab in our DFT code, 9 runs (192 to 197 atoms): 261 to 1,771 s each on 16 vCPUs (AMD EPYC, Intel Xeon).", "a run of our DFT code that needed more memory, 3 runs (192 to 197 atoms): 425 to 481 s each on 16 vCPUs (AMD EPYC).", "a run of our DFT code that needed more memory (192 atoms): 1,212 s on 32 vCPUs (AMD EPYC).", "rev-vdW-DF2 single point on a slab in our DFT code, with a search for lower electronic states (192 atoms): 1,584 s on 60 vCPUs (Intel Xeon).", "a search for a fragment's poses with the learned potential PET-MAD (155 atoms): 1,364 s on 16 vCPUs (AMD EPYC).", "a search for a fragment's poses among spectators with the learned potential PET-MAD (197 atoms): 1,610 s on 16 vCPUs (Intel Xeon).", "rev-vdW-DF2 single point on a slab in our DFT code, with a search for lower electronic states, 2 runs (192 to 197 atoms): 796 to 1,171 s each on 32 vCPUs (AMD EPYC).", "r²SCAN+rVV10 single point on a slab in our DFT code, with a search for lower electronic states, 2 runs (192 to 197 atoms): 1,039 to 1,821 s each on 16 vCPUs (AMD EPYC, Intel Xeon).", "optB88-vdW single point on a slab in our DFT code, with a search for lower electronic states, 2 runs (192 to 197 atoms): 290 to 357 s each on 16 vCPUs (AMD EPYC).", "RPBE single point on a slab in our DFT code, with a search for lower electronic states, 2 runs (192 to 197 atoms): 233 to 304 s each on 16 vCPUs (AMD EPYC).", "rev-vdW-DF2 single point on a slab in our DFT code, with a search for lower electronic states (192 atoms): 203 s on 16 vCPUs (AMD EPYC).", "rev-vdW-DF2 force constants of an adsorbate by finite differences in our DFT code (197 atoms): 1,974 s on 16 vCPUs (AMD EPYC)."]}